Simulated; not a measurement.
{"formula": "Sr2Mg6Zn3", "space_group": "P-62m", "property": "relaxed structure and formation energy", "method": {"name": "r²SCAN", "program": "dft", "known_error": "On alloys and other crystals with few anions or none in our tests, it missed measured formation enthalpies by 0.05 eV per atom and volumes by 1.5% on average. Its competing phases and elements may have used any of our builds. Put on one zero, their energies agreed within 0.13 meV per atom in nine of ten, but about one magnetic run in fifty ended in another state."}, "notes": ["A learned potential took the relaxation's first steps, and DFT finished it. No distortion of lower symmetry was looked for, except any that an order of spins or orbitals brings, so the crystal may be unstable against one.", "The hull is built from a list of measured and predicted phases of these elements, in the same method. Most of those were relaxed by a learned potential and then loosely by DFT, which in a few left the potential's cell as it was.", "The states at the Fermi level are averaged over about 0.1 eV.", "A label such as Mg1 counts that element's sites, in the structure's order.", "The formation energy is relative to fcc Sr (ferromagnetic in r²SCAN, unlike the real metal; the moments lower that metal by about 8 meV per Sr atom), hcp Mg and hcp Zn.", "Our list of phases has no other structure of this formula, so none was compared."], "values": {"formation_energy_eV_per_atom": -0.066, "energy_above_hull_meV_per_atom": 77, "cohesive_energy_eV_per_atom": 1.73, "band_gap_eV": 0.0, "states_at_fermi_level_per_eV_per_atom": 0.66, "unenhanced_sommerfeld_coefficient_mJ_per_K2_per_mol_of_atoms": 1.56, "density_g_per_cm3": 3.04, "volume_Å3_per_atom": 25.72, "magnetic_order": "none", "dimensions_of_bonding": 3, "is_polar": false, "nearest_neighbours_Å": {"Mg–Zn": 2.73, "Sr–Zn": 3.48}, "neighbours": {"Sr": "6 Zn at 3.48 Å and 9 Mg (3 at 3.51 and 6 at 3.80 Å)", "Mg1": "2 Zn at 2.73 Å (112° apart), 6 Mg (2 at 3.02 and 4 at 3.13 Å) and 2 Sr at 3.51 Å", "Mg2": "3 Zn (1 at 2.79 and 2 at 2.94 Å), 4 Mg at 3.13 Å and 4 Sr at 3.80 Å", "Zn": "5 Mg (2 at 2.73, 1 at 2.79 and 2 at 2.94 Å) and 4 Sr at 3.48 Å"}, "lowest_mixture_of_other_formulas": [{"formula": "SrMg2Zn", "space_group": "Cmcm", "share_of_atoms": 0.552, "formation_energy_eV_per_atom": -0.156, "structure_is_from": "Alexandria"}, {"formula": "SrMg9Zn2", "space_group": "I4_1/amd", "share_of_atoms": 0.339, "formation_energy_eV_per_atom": -0.096, "structure_is_from": "Alexandria"}, {"formula": "SrMgZn5", "space_group": "Pnma", "share_of_atoms": 0.11, "formation_energy_eV_per_atom": -0.232, "structure_is_by_analogy": true}], "energy_above_that_mixture_meV_per_atom": 77}, "structure": {"cell": {"a": 8.5, "c": 4.522}, "sites": [["Sr", "2c", "1/3", "2/3", 0], ["Mg", "3f", 0.2052, 0, 0], ["Mg", "3g", 0.7139, 0, 0.5], ["Zn", "3g", 0.3852, 0, 0.5]], "relaxed_in": "r²SCAN", "before_relaxation": {"source": "a calculated one from the Alexandria database", "space_group": "P-62m", "cell": {"a": 8.493, "c": 4.59}, "sites": [["Sr", "2c", "1/3", "2/3", 0], ["Mg", "3f", 0.2062, 0, 0], ["Mg", "3g", 0.7166, 0, 0.5], ["Zn", "3g", 0.3889, 0, 0.5]]}}, "notes_on_the_results": {"notes": ["No moments survive from a start with parallel spins."]}, "run_times": {"relaxation_and_ground_state": ["The learned potential PET-MAD, first guess at the structure, which DFT may not use (11 atoms): 14 s on 4 vCPUs (Intel Xeon).", "r²SCAN single point, 4 runs (11 atoms): from 10 s (200 k-points, light settings) to 27 s (200 k-points, spin-polarised, light settings) on 4 vCPUs (AMD EPYC), summing to 78 s.", "r²SCAN relaxation (11 atoms, 225 k-points, 6 steps): 12 s on 16 vCPUs (AMD EPYC).", "r²SCAN single point with band energies (11 atoms, 225 k-points, bands at 98 k-points): 14 s on 16 vCPUs (AMD EPYC).", "Together these used 13 vCPU-minutes."]}}